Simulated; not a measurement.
{"formula": "Ac2Te2S", "space_group": "Cmc2_1", "property": "refractive index and optical absorption", "method": {"name": "r²SCAN+rVV10 by independent particles, moved to HSE06's gap, without excitons, local fields, phonons or spin–orbit coupling", "program": "dft", "known_error": "In our tests on 54 crystals with direct gaps over 1.2 eV, it missed the refractive index measured below the gap by 3% on average, while Abbe numbers were about a quarter too high, and absorption near the edge was often only half the measured."}, "notes": ["If p, d or f levels of Te form a band edge, spin–orbit coupling mixes them, which can brighten a weak or forbidden transition, though not one that parity forbids, and can shrink the spread between polarisations.", "The onsets share the error of HSE06's gap. In our tests on 150 semiconductors to which it gave 1 to 4 eV, HSE06 missed the measured gap by 0.3 eV on average, and was up to about 1 eV too narrow in ionic ones.", "Coordinates of k are in the reciprocal axes of the conventional cell.", "The remaining notes are on the crystal's structure and ground state.", "The gap in r²SCAN+rVV10 is typically 20 to 30% too narrow, by our tests.", "With spin–orbit coupling a gap in r²SCAN+rVV10 is usually too narrow, so it needn't be nearer the real one than the gap without."], "caution": "Some of these results are doubtful; see the notes after them.", "structure": {"cell": {"a": 4.706, "b": 18.319, "c": 8.437}, "sites": [["Ac", "4a", 0, 0.0518, 0], ["Ac", "4a", 0, 0.3229, 0.0742], ["Te", "4a", 0, 0.3026, 0.4705], ["Te", "4a", 0, 0.4516, 0.8023], ["S", "4a", 0, 0.0955, 0.6592]], "relaxed_in": "r²SCAN+rVV10", "starting_structure": "a calculated one from the Alexandria database"}, "values": {"refractive_index_at_long_wavelengths": 2.6, "electronic_permittivity": 6.78, "refractive_index_at_589_nm": 2.86, "refractive_index_at_589_nm_by_polarisation": {"along a": 2.87, "along b": 2.81, "along c": 2.9}, "birefringence_at_long_wavelengths": 0.046, "birefringence_at_589_nm": 0.084, "abbe_number": null, "onset_of_direct_absorption_at_1_per_μm_eV": 2.49, "onset_above_band_gap_eV": 0.41, "onset_of_direct_absorption_at_10_per_μm_eV": 3.07, "direct_absorption_at_589_nm_per_μm": 0.13, "efficiency_of_an_ideal_solar_cell_0.5_μm_thick_by_direct_absorption_percent": 12.8}, "ground_state": {"method": "r²SCAN+rVV10", "program": "dft", "energy_above_hull_meV_per_atom": 35, "magnetic_order": "none"}, "notes_on_the_results": {"notes": ["Every transition is moved up by 0.32 eV, which makes the least direct gap 2.08 eV, as in HSE06. That is also its band gap.", "The transition across r²SCAN+rVV10's least direct gap, at the zone-boundary point k = (0, 1, 0), is weak: its Kane energy 2|p|²/m is 0.22 eV, as a mean over polarisations (0.00 along a, 0.00 along b and 0.67 along c). The first transition at that point whose mean Kane energy is 1 eV or more lies 0.50 eV higher.", "Direct absorption that is under 1 per μm, but can still matter in a thick piece, begins at the least direct gap of 2.08 eV.", "Some polarisation reaches 1 per μm at 2.23 eV, and at 2.68 eV all of them do, a spread of 0.45 eV. By axis, it is first reached at 2.48 eV along a, 2.68 eV along b and 2.23 eV along c.", "Up to 9 eV, the mean ε₂, smoothed by 0.1 eV, has a peak of 12 at 5.3 eV.", "Light of 589 nm lies above the direct gap, so the index there is the real part of a complex one, which we haven't tested and which can change fast with the wavelength. The mean index rises by 0.2666 from 656 to 486 nm, for an Abbe number of 7.0, which doesn't count, since the crystal absorbs at or near those wavelengths.", "Sunlight (AM1.5G) offers 12.8 mA/cm² above the band gap of 2.08 eV, of which a film 500 nm thick on a mirror, with no reflection at its front, absorbs 7.8. With only the radiative loss of a perfect absorber with that gap, a film's efficiency would be 12.8%.", "Spin–orbit coupling, which is left out, narrows the least direct gap by 0.12 eV, and may move the onsets by as much."]}, "run_times": {"this_property": ["HSE06 single point with band energies (10 atoms, 36 k-points, bands at 5 k-points): 54 s on 32 vCPUs (Intel Xeon).", "r²SCAN+rVV10 single point with independent-particle optics, 2 runs (10 atoms, 48 k-points): 1.7 min (1 k-point for the optics, 70 empty bands) and 18 min (110 empty bands, k·p interpolation between the k-points) on 4 vCPUs (Intel Xeon).", "Together these used 1.8 vCPU-hours."]}}